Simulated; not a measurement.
{"formula": "MgZr4C2Bi", "space_group": "P-6m2", "property": "relaxed structure and formation energy", "method": {"name": "r²SCAN", "program": "dft", "known_error": "On alloys and other crystals with few anions or none in our tests, it missed measured formation enthalpies by 0.05 eV per atom and volumes by 1.5% on average. Its competing phases and elements may have used any of our builds. Put on one zero, their energies agreed within 0.13 meV per atom in nine of ten, but about one magnetic run in fifty ended in another state."}, "notes": ["A learned potential took the relaxation's first steps, and DFT finished it. No distortion of lower symmetry was looked for, except any that an order of spins or orbitals brings, so the crystal may be unstable against one.", "The values with spin–orbit coupling rest on a further run, with no atom moved. All the others leave it out.", "The hull is built from a list of measured and predicted phases of these elements, in the same method. Most of those were relaxed by a learned potential and then loosely by DFT, which in a few left the potential's cell as it was.", "In our tests the cohesive energies of 22 transition metals missed by 0.4 eV per atom on average, and a compound carries its elements' errors in proportion.", "Without spin–orbit coupling, which lowers free atoms of Tl, Pb, Bi and Po, the cohesive energy is too high.", "The states at the Fermi level are averaged over about 0.1 eV.", "A label such as Zr1 counts that element's sites, in the structure's order.", "Our list of phases has no other structure of this formula, so none was compared."], "values": {"formation_energy_eV_per_atom": -0.64, "energy_above_hull_meV_per_atom": 78, "cohesive_energy_eV_per_atom": 5.89, "band_gap_eV": 0.0, "states_at_fermi_level_per_eV_per_atom": 0.52, "unenhanced_sommerfeld_coefficient_mJ_per_K2_per_mol_of_atoms": 1.23, "density_g_per_cm3": 6.79, "volume_Å3_per_atom": 19.02, "magnetic_order": "none", "formation_energy_with_spin_orbit_eV_per_atom": -0.632, "band_gap_with_spin_orbit_eV": 0.0, "states_at_fermi_level_with_spin_orbit_per_eV_per_atom": 0.53, "dimensions_of_bonding": 3, "is_polar": false, "nearest_neighbours_Å": {"Zr–C": 2.31, "Zr–Bi": 3.15, "Mg–Zr": 3.34}, "neighbours": {"Mg": "6 Zr at 3.34 Å and 6 Mg at 3.40 Å [anticuboctahedron]", "Zr1": "3 C at 2.31 Å, 9 Zr (3 at 3.13 and 6 at 3.40 Å) and 3 Bi at 3.15 Å", "Zr2": "3 C at 2.31 Å, 9 Zr (3 at 3.13 and 6 at 3.40 Å) and 3 Mg at 3.34 Å", "C": "6 Zr at 2.31 Å [CZr₆ octahedron, angles 85 to 95°]", "Bi": "6 Zr at 3.15 Å and 6 Bi at 3.40 Å [anticuboctahedron]"}, "lowest_mixture_of_other_formulas": [{"formula": "Zr3C2", "space_group": "Fddd", "share_of_atoms": 0.625, "formation_energy_eV_per_atom": -0.885, "structure_is_from": "OQMD"}, {"formula": "MgZrBi", "space_group": "P4/nmm", "share_of_atoms": 0.375, "formation_energy_eV_per_atom": -0.441, "structure_is_from": "Alexandria"}], "energy_above_that_mixture_meV_per_atom": 78}, "structure": {"cell": {"a": 3.397, "c": 15.229}, "sites": [["Mg", "1a", 0, 0, 0], ["Zr", "2g", 0, 0, 0.3377], ["Zr", "2h", "1/3", "2/3", 0.1773], ["C", "2i", "2/3", "1/3", 0.2577], ["Bi", "1d", "1/3", "2/3", 0.5]], "relaxed_in": "r²SCAN", "before_relaxation": {"source": "a calculated one from the Open Quantum Materials Database", "space_group": "P-6m2", "cell": {"a": 3.402, "c": 15.241}, "sites": [["Mg", "1a", 0, 0, 0], ["Zr", "2g", 0, 0, 0.3358], ["Zr", "2h", "1/3", "2/3", 0.1748], ["C", "2i", "2/3", "1/3", 0.2552], ["Bi", "1d", "1/3", "2/3", 0.5]]}}, "notes_on_the_results": {"notes": ["Through its 3 C, each Zr shares edges with 3 Zr, and corners with 9 Zr (Zr–C–Zr 95 to 180°). That count leaves out Mg and Bi.", "The formation energy is relative to hcp Mg, ω-Zr (lower in r²SCAN than its usual form), graphite and rhombohedral Bi.", "No lower state came from starting with parallel or opposed spins."]}, "run_times": {"relaxation_and_ground_state": ["The learned potential PET-MAD, first guess at the structure, which DFT may not use (8 atoms): 17 s on 4 vCPUs (AMD EPYC).", "r²SCAN single point, 8 runs (8 atoms): from 8 s (300 k-points, light settings) to 18 s (900 k-points) on 4 vCPUs (AMD EPYC), summing to 1.9 min.", "r²SCAN single point, 3 runs (16 atoms, spin-polarised, light settings): from 13 s to 22 s (both of those: 200 k-points) on 16 vCPUs (AMD EPYC), summing to 52 s.", "r²SCAN relaxation (8 atoms, 363 k-points, 6 steps): 23 s on 4 vCPUs (AMD EPYC).", "r²SCAN relaxation (8 atoms, 900 k-points, 5 steps): 15 s on 16 vCPUs (AMD EPYC).", "r²SCAN single point with band energies (8 atoms, 432 k-points, bands at 144 k-points): 28 s on 4 vCPUs (AMD EPYC).", "r²SCAN single point with density of states (8 atoms, 162 k-points, 1,296-point k-mesh for the density of states): 19 s on 4 vCPUs (AMD EPYC).", "r²SCAN+SOC single point with density of states (8 atoms, 162 k-points, 1,296-point k-mesh for the density of states): 13 s on 16 vCPUs (AMD EPYC).", "Together these used 35 vCPU-minutes."]}}